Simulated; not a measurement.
{"formula": "AgCu2AsS4", "space_group": "I-42m", "property": "point defect", "of": {"defect": "Mg on Cu's site"}, "method": {"name": "HSE06 supercell at one k-point, with the atoms held where r²SCAN left them after a search in PBEsol, and corrected for its size", "program": "VASP 6.6.1, with our DFT code for the band gap and the permittivities, and pydefect 0.10.1 for the correction", "known_error": "Twenty donors' levels were 0.13 eV from measured ones on average, but the eight deeper than 0.1 eV were 0.3 off and the worst 1.2."}, "notes": ["Charges from +1 to −1 were calculated, in a supercell of 48 atoms whose images lie 10.1 Å apart. There, at one mean-value k-point, away from Γ, VASP relaxed eight defect structures with PBEsol, and then, with r²SCAN, the best at each charge that the defect held. A relaxation stops, often at its first step in the second functional, once it is predicted to gain under 4 meV more in the first or 8 meV in the second, and that gain is counted. One that runs out of steps may have up to 50 meV left. The size correction (after Kumagai and Oba) uses a static permittivity of 12.1 to 13.4 by axis, from our DFT code's perturbation theory with r²SCAN. That functional gives this crystal a direct gap of only 0.41 eV, so the permittivity is a rough one, from a coarse k-mesh that avoids the points of high symmetry.", "Only the nearest neighbours are listed, so longer bonds may be left out.", "A shallow level's depth isn't the hybrid's own, since the model takes its mass and permittivity from the study in r²SCAN.", "The remaining notes are on the crystal's structure and ground state.", "r²SCAN puts Cu's and Ag's filled d levels too high, so such a compound's gap is typically 0.6 to 1.1 eV too narrow, and can close."], "caution": "Some of these results are doubtful; see the notes after them.", "structure": {"cell": {"a": 5.53, "c": 10.172}, "sites": [["Ag", "2a", 0, 0, 0], ["Cu", "4d", 0, 0.5, 0.25], ["As", "2b", 0, 0, 0.5], ["S", "8i", 0.2265, 0.2265, 0.3661]], "relaxed_in": "r²SCAN", "starting_structure": "a calculated one from the Alexandria database"}, "values": {"host_band_gap_eV": 1.2, "stable_charges": [1, 0], "transition_levels": [{"charges": "+1/0", "above_valence_band_eV": 1.18, "below_conduction_band_eV": 0.01, "kind": "shallow donor"}]}, "ground_state": {"method": "r²SCAN", "program": "our DFT code", "energy_above_hull_meV_per_atom": 21, "magnetic_order": "none"}, "notes_on_the_results": {"notes": ["VASP then ran HSE06 on three of the defect's structures and on the perfect cell, with the atoms held. Those are the states that were stable in r²SCAN or might become so, and the hybrid hasn't tested any other charge. The valence-band top is the perfect cell's highest level, moved by r²SCAN's step from its k-point to the true top, and the gap of 1.2 eV is HSE06's by our DFT code.", "As the Fermi level rises through the gap, the defect's charge goes from +1 to 0. (+1/0) is shallow: no deeper state of its electron was found, and a hydrogen-like model with a calculated band mass of 0.16 free-electron masses binds it by roughly 0.014 eV. No negative state was found to be stable in the gap (though the crossing (+1/−1) lies only 0.36 eV inside the conduction band).", "Counting from the valence-band top, the study from r²SCAN's energies, in the same gap, has (+1/0) shallow, about 0.014 eV from the conduction-band bottom by a hydrogen-like model.", "At a charge of +1, it has 4 S at 2.43 Å, where Cu had 4 S at 2.29 Å.", "At a charge of −1 the extra electrons spread widely from each of the search's usual starting structures that settled in PBEsol, whose conduction band lies too low. So three distorted starting structures were relaxed again at a k-point where that band lies 0.18 eV higher. None gave a settled structure with those electrons localised in the gap. A DX centre isn't ruled out."]}, "run_times": {"this_property": ["Our DFT code, r²SCAN single point (8 atoms, 75 k-points): 4 s on 4 vCPUs (AMD EPYC 9R45).", "Our DFT code, HSE06 single point with band energies (8 atoms, 5×5×5 k-mesh, bands at 1 k-point): 59 s on 16 vCPUs (AMD EPYC).", "Our DFT code, r²SCAN single point with band energies (8 atoms, 147 k-points, bands at 4 k-points): 10 s on 4 vCPUs (AMD EPYC).", "Our DFT code, r²SCAN DFPT permittivity and Born charges with their ground state (8 atoms, 75 k-points): 13 min on 4 vCPUs (Intel Xeon Platinum 8488C).", "Our DFT code, r²SCAN DFPT Γ-point phonons with their ground state (8 atoms, 75 k-points): 22 min on 4 vCPUs (Intel Xeon 6975P-C).", "pydefect, finite-size charge corrections, 10 runs: 2 s each on 4 vCPUs, summing to 20 s.", "Its runs, timed or not, include those on the perfect crystal, and the semilocal search for the defect's structures."]}}